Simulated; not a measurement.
{"formula": "KMoO3(IO3)", "space_group": "P2_1/c", "property": "core-level binding energy in X-ray photoemission", "of": {"line": "Mo 3d5/2"}, "method": {"name": "HSE06 without the valence electrons' spin–orbit coupling, with a core electron taken out of one atom in a supercell of 72 atoms, and the valence electrons relaxed (ΔSCF)", "program": "dft", "known_error": "In our tests without moments, this calculation in HSE06 put 15 measured lines of elements past Ti too low by 0.4 to 2.8 eV, so only differences between one element's crystals should be set against measurements."}, "notes": ["The hole leaves the supercell charged. The DFT code adds 0.55 eV for its periodic images, with the electrons' permittivity of 3.0 to 4.1 that it gives in r²SCAN.", "Counted from the valence band's top, an energy tells as much of that top as of the atom's charge, and a spectrum that is counted from the Fermi level would lie higher.", "The energies are the calculation's own, with no measured line to set their scale. In the supercell, the DFT code's search for a lower state of the electrons was off. Satellites, vibrations and surfaces are left out.", "The remaining notes are on the crystal's structure and ground state.", "In a wide-gap oxide of Ti, V, Nb, Ta, Mo or W, the gap in r²SCAN is typically 0 to 15% below the measured edge of absorption, by our tests."], "values": {"binding_energy_from_the_valence_band_top_eV": 228.68, "counted_from": "the valence band's top"}, "structure": {"cell": {"a": 7.536, "b": 7.497, "c": 10.77, "beta": 112.26}, "sites": [["K", "4e", 0.0847, 0.2302, 0.4259], ["Mo", "4e", 0.4889, 0.4984, 0.2199], ["I", "4e", 0.3092, 0.6756, 0.4552], ["O", "4e", 0.0651, 0.7145, 0.3519], ["O", "4e", 0.2703, 0.5473, 0.589], ["O", "4e", 0.268, 0.5693, 0.1011], ["O", "4e", 0.3487, 0.0259, 0.8678], ["O", "4e", 0.3555, 0.0505, 0.3566], ["O", "4e", 0.4717, 0.2421, 0.6981]], "relaxed_in": "r²SCAN", "starting_structure": "a calculated one from the Materials Project"}, "ground_state": {"method": "r²SCAN", "program": "dft", "energy_above_hull_meV_per_atom": 0, "magnetic_order": "none"}, "notes_on_the_results": {"notes": ["The same calculation in plain r²SCAN gives 230.35 eV. Part of that difference is the core's own, and alike in all of the element's crystals."]}, "run_times": {"this_property": ["HSE06 single point (36 atoms, 18 k-points): 46 s on 16 vCPUs (AMD EPYC).", "r²SCAN DFPT permittivity and Born charges with their ground state (36 atoms, 3×3×3 k-mesh, further k-points of its own for the field's response): 66 s on 16 vCPUs (AMD EPYC).", "pydefect, image-charge correction: 2 s on 4 vCPUs (AMD EPYC).", "HSE06 ΔSCF core-level binding energy from a ground state and a spin-polarised core-hole run (72 atoms, 9 k-points): 74 min on 32 vCPUs (Intel Xeon).", "r²SCAN single point (36 atoms, 18 k-points): 10 s on 4 vCPUs (AMD EPYC).", "r²SCAN ΔSCF core-level binding energy from a ground state and a spin-polarised core-hole run (72 atoms, 9 k-points): 2.1 min on 16 vCPUs (AMD EPYC).", "Together these used 41 vCPU-hours."]}}